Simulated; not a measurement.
{"step": "Hf(MeCp)(NH)* → Hf(MeCp)* + NH*", "abbreviations": {"MeCp": "methylcyclopentadienyl, C6H7"}, "face": "HfN(100)", "about": "Part of a network of reactions for the thermal atomic layer deposition of HfN on itself. The slab was cut from the crystal at rev-vdW-DF2's lattice (a = 4.529 Å), and is 6.9 Å thick, with its lowest 50% of atoms held and Hf and N outermost. In rev-vdW-DF2 it had the lowest surface energy of 6 endings with the film's own formula, of 6 low-index faces that aren't polar, each in its smallest cell. In rev-vdW-DF2's tests of this slab with Cl, CO and an adatom, a finer k-mesh than the energies' moved an energy of adsorption by up to 0.02 eV (1.1%), a wider cell (where the site was the same) by 0.01 eV (0.6%), and more held layers by 0.07 eV (3.0%), where the percentages are of those energies' mean size. Its low work function can bring the program's warning of density in the vacuum, but 7.5 Å more vacuum moved the energies of NH₃, NH₂ and Br by at most 0.001 eV (0.1% of their binding). Vibrations are taken on a rigid slab, so by the reduced mass the stretch of a bond to one of its N, other than H's, can be a quarter or more too low.", "method": "Plane-wave PAW DFT in our DFT code. rev-vdW-DF2 made the structures and vibrations, from starts that learned potentials proposed, and r²SCAN+rVV10, optB88-vdW and RPBE are single points on those structures. optB88-vdW is close kin to rev-vdW-DF2, so their agreement shows little, and RPBE has no dispersion, so it binds large fragments too weakly. A star marks what is adsorbed. Each fragment is alone in its cell on a clean face, where a film that grows is crowded and rough. Energies are electronic, with no zero-point energy unless they say so. The slab is Hf40N40, with its lowest 40 atoms held, in a cell of 1.03 nm² by 27.5 Å, with a dipole correction. Its k-mesh is 2×2 shifted for structures and 3×3 for energies, which are extrapolated from a Gaussian smearing of 0.2 eV. Each energy had a search for lower electronic states. rev-vdW-DF2's also tested for a magnet, and the other methods have spin only where it found one. Wavenumbers are with the slab held still, so by the reduced mass the stretch of a bond to one of its atoms is too low, by up to about half where that atom is much the lighter. Reactants and products are each at their lowest found, and apart, from runs that aren't among those timed here. Atoms count as bonded within 1.22 times the sum of their covalent radii plus 0.1 Å, and hollows of different stacking aren't told apart.", "search": "The learned potential PET-MAD began 18 scans and 40 guesses with the bonds half made, and refined the lowest, which it also tried at 24 other places. Another learned potential climbed from 32 copies of the lowest tops. DFT tried 3 of the lowest paths, and a lower one may exist. Moves between sites and conformers are taken to be faster than the step. One calculator jumped between all these structures, which is the likely cause of any warning on its trajectory's energy.", "known_errors": ["Against 15 barriers of small molecules on Ru, Rh, Ir and NiAl, derived from measurements (three are those of functionals that match molecular beams, one of them RPBE), the mean absolute error was 0.41 eV (46% of the mean size) in rev-vdW-DF2, 0.50 (55%) in r²SCAN+rVV10, 0.35 (39%) in optB88-vdW and 0.16 (18%) in RPBE. On average rev-vdW-DF2 put the 7 from the gas 0.56 eV (77%) too low, the 5 splittings on the surface 0.29 eV (31%) too low and the 3 recombinations 0.28 eV (22%) too high. In rev-vdW-DF2, 29 differences between them of over 0.2 eV (0.87 on average) were 58% off, and 86% had the right sign. So rev-vdW-DF2 missed our pass mark (0.2 eV and 25%, with differences under 50% off and 85% right in sign). RPBE met it. Trends between faces are barely tested. No measured case had a halogen, a precursor or a large ligand, or was on Mo or a silicide.", "In all 26 whole reactions that were checked against tabulated enthalpies (of metal halides, carbonyls and RuO₄), all four methods put the way from the gaseous precursor to the film too far uphill, by a mean 1.6 to 1.9 eV a molecule (47% to 57% of the mean size). Their spread doesn't show this error, and how it's shared among the steps is unknown.", "A random 162 steps were searched again on PET-MAD alone, about three times as hard and from another seed. In rev-vdW-DF2 its top was over 0.1 eV lower (about 14% of a typical barrier) in 24, and that much higher in 11. Only 10 of the lower ones were converged saddles that lead to the products, and those were at most 0.5 eV lower.", "As a test of the program alone, VASP made r²SCAN+rVV10 single points on the same structures for 1099 steps of smaller fragments without spin. Its barriers differed from our DFT code's by a mean 0.004 eV (0.6% of their mean size), and by at most 0.03."], "outcome": "The top is a saddle that was converged on DFT's forces, with a negative curvature along its mode. DFT relaxations from its two sides gave the structures before and after it. Those could stop at 0.05 eV/Å, so either may be a shelf and no true minimum.", "top_above_the_reactants_eV": {"rev-vdW-DF2": 2.37, "r²SCAN+rVV10": 2.43, "optB88-vdW": 2.32, "RPBE": 2.13, "range": "0.30 eV, 13% of their mean size (0.11 eV without RPBE)"}, "reaction_energy_eV": {"rev-vdW-DF2": 2.08, "r²SCAN+rVV10": 1.95, "optB88-vdW": 1.99, "RPBE": 1.47, "range": "0.61 eV, 33% of their mean size (0.13 eV without RPBE)", "signs": "agree"}, "rates": {"about": "By transition-state theory, at kT/h over the highest in free energy of the top and the two sides, with no tunnelling, diffusion or count of equivalent paths. Where two fragments meet, a constant is per site, and is to be multiplied by both coverages. The adsorbate's atoms vibrate harmonically on a rigid slab, with imaginary modes and those under 50 cm⁻¹ raised to that, which understates the entropy of what is loosely bound.", "°C": [200, 300, 400], "forward": {"rev-vdW-DF2_zero_point_change_to_the_top_eV": 0.0, "rev-vdW-DF2_prefactor_over_the_top_at_300_°C_per_s": "6.0e+12", "log10_rate_constant_per_s": {"rev-vdW-DF2": [-12.4, -8.0, -4.9], "r²SCAN+rVV10": [-13.0, -8.5, -5.4], "optB88-vdW": [-11.9, -7.6, -4.6], "RPBE": [-9.9, -5.9, -3.1], "range": [3.1, 2.6, 2.3], "range_without_RPBE": [1.1, 0.9, 0.8]}}, "backward": {"rev-vdW-DF2_zero_point_change_to_the_top_eV": -0.01, "rev-vdW-DF2_prefactor_over_the_top_at_300_°C_per_s": "1.2e+12", "log10_rate_constant_per_s": {"rev-vdW-DF2": [9.2, 9.7, 10.0], "r²SCAN+rVV10": [7.2, 8.0, 8.6], "optB88-vdW": [8.7, 9.3, 9.7], "RPBE": [5.2, 6.4, 7.3], "range": [4.0, 3.3, 2.7], "range_without_RPBE": [2.0, 1.7, 1.4]}}}, "in_rev-vdW-DF2": {"apart": {"Hf(MeCp)(NH)*": "Hf to 4 Hf and 1 N; N to 1 Hf", "Hf(MeCp)*": "Hf to 4 Hf and 1 N", "NH*": "N to 1 Hf"}, "along_the_path": {"before": {"eV_against_the_top_on_the_structures_mesh": -2.26, "parting_Hf1–N15_Å": 2.02, "bonded": "Hf to 4 Hf and 1 N; N to 1 Hf"}, "top": {"eV_against_the_top_on_the_structures_mesh": 0.0, "parting_Hf1–N15_Å": 3.21, "bonded": "Hf to 4 Hf and 1 N; N to 2 Hf"}, "after": {"eV_against_the_top_on_the_structures_mesh": -0.1, "parting_Hf1–N15_Å": 3.83, "bonded": "Hf to 4 Hf and 1 N; N to 2 Hf"}}, "at_the_top": {"bonds_to_the_slab_Å": {"Hf1–N(s)": [2.16], "Hf1–Hf(s)": [3.06, 3.1, 3.18, 3.26], "N15–Hf(s)": [2.11, 2.32]}, "own_bonds_Å": {"Hf1–C6": 2.55, "C2–C6": 1.5, "Hf1–C7": 2.5, "C6–C7": 1.42, "Hf1–C9": 2.47, "C7–C9": 1.43, "Hf1–C11": 2.48, "C9–C11": 1.42, "Hf1–C13": 2.52, "C6–C13": 1.42, "C11–C13": 1.43}, "bader_charge_e": -0.7, "bader_charges_e": {"Hf1": 1.04, "C2": 0.04, "C6": -0.12, "C7": -0.17, "C9": -0.17, "C11": -0.17, "C13": -0.17, "N15": -1.37}, "work_function_eV": {"clean": 2.87, "with_it": 3.4}, "d_band_centre_of_the_bonded_atoms_when_clean_eV": 1.44, "largest_move_of_a_slab_atom_Å": 0.32, "wavenumbers_cm-1": "82i 41 42 46 92 116 124 127 167 273 279 280 321 338 494 588 589 593 624 746 750 759 806 829 845 922 962 1004 1018 1032 1052 1220 1223 1347 1351 1369 1385 1419 1435 1477 2910 2962 2973 3124 3128 3138 3150 3260", "structure_Å": "Hf1 0.00 0.00 2.11; C2 -0.48 3.27 3.57; H3 -0.70 3.84 4.49; H4 0.40 3.73 3.10; H5 -1.33 3.40 2.88; C6 -0.24 1.82 3.88; C7 -1.25 0.84 4.11; H8 -2.32 1.01 4.04; C9 -0.61 -0.38 4.48; H10 -1.11 -1.31 4.72; C11 0.80 -0.16 4.46; H12 1.57 -0.89 4.70; C13 1.01 1.20 4.08; H14 1.98 1.69 3.98; N15 -2.11 -2.39 1.71; H16 -1.83 -3.14 2.36; Hf(s) 1.25 1.97 -0.04; Hf(s) 2.24 -1.08 0.00; Hf(s) -1.88 1.01 -0.08; Hf(s) -0.83 -2.15 0.05; N(s) 0.16 -0.09 -0.04; Hf(s) -3.69 -3.00 0.13"}}, "run_times": ["a search for a fragment's poses with the learned potential PET-MAD (96 atoms): 904 s on 16 vCPUs (AMD EPYC).", "a search for a step's saddles with the learned potential PET-MAD (96 atoms): 1,477 s on 16 vCPUs (Intel Xeon).", "rev-vdW-DF2 search for a saddle and its ends in our DFT code, with the learned potential PET-MAD choosing the steps (96 atoms): 4,572 s on 16 vCPUs (Intel Xeon).", "rev-vdW-DF2 relaxation of a slab in our DFT code (80 atoms): 41 s on 16 vCPUs (AMD EPYC).", "rev-vdW-DF2 single point on a slab in our DFT code, with a search for lower electronic states, 3 runs (80 to 96 atoms): 36 to 889 s each on 16 vCPUs (AMD EPYC).", "r²SCAN+rVV10 single point on a slab in our DFT code, with a search for lower electronic states, 2 runs (80 to 96 atoms): 265 to 328 s each on 16 vCPUs (AMD EPYC, Intel Xeon).", "optB88-vdW single point on a slab in our DFT code, with a search for lower electronic states, 2 runs (80 to 96 atoms): 99 to 162 s each on 16 vCPUs (Intel Xeon).", "RPBE single point on a slab in our DFT code, with a search for lower electronic states, 2 runs (80 to 96 atoms): 104 to 116 s each on 16 vCPUs (Intel Xeon).", "searches for saddles and their ends with a learned potential, and not DFT (96 atoms): 27 s on one shared H100.", "rev-vdW-DF2 force constants of an adsorbate by finite differences in our DFT code, 3 runs (96 atoms): 1,107 to 1,641 s each on 16 vCPUs (AMD EPYC)."]}